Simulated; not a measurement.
{"formula": "AgTeF5", "space_group": "C2/c", "property": "effective masses", "method": {"name": "r²SCAN without spin–orbit coupling or phonons, as the bare bands' conductivity masses, averaged over each edge's carriers at 300 K", "program": "The DFT code and BoltzTraP2 26.3.1", "known_error": "In our tests against HSE06 with spin–orbit coupling, r²SCAN's mean masses were 8% off for the electrons of 12 semiconductors and 13% off for the holes of nine, which were mostly too light."}, "notes": ["A carrier's mass is the harmonic mean over directions.", "The distance to the next band is the least at one k-point, among the states within 0.1 eV of the edge.", "Spin–orbit coupling on its heavy atoms can change the masses markedly.", "Values are capped at 50 mₑ. A heavier mass is only rough, and the interpolation's noise can make it far too light.", "Coordinates of k are in the reciprocal axes of the conventional cell.", "The remaining notes are on the crystal's structure and ground state.", "r²SCAN puts Cu's and Ag's filled d levels too high, so such a compound's gap is typically 1 to 2 eV too narrow, and can close."], "caution": "The crystal's structure or ground state is in some doubt; see the notes after the results.", "values": {"electron_mass_mₑ": 0.51, "electron_masses_by_direction_mₑ": {"along c": 0.17, "normal to the bc plane": 35, "along b": "over 50"}, "electron_density_of_states_mass_mₑ": 6.2, "effective_density_of_conduction_states_at_300_K_per_cm3": 3.9e+20, "conduction_bottom_at": "zone-boundary point k = (0.5, 0.5, 0)", "distance_to_the_next_conduction_band_eV": 1.39, "hole_mass_mₑ": 0.96, "hole_masses_by_direction_mₑ": {"at 11° from c": 0.64, "at 11° from the normal to the bc plane": 0.76, "along b": 4.1}, "hole_density_of_states_mass_mₑ": 1.8, "effective_density_of_valence_states_at_300_K_per_cm3": 6.1e+19, "valence_top_at": "zone-boundary point k = (0.5, 0.5, 0)", "distance_to_the_next_valence_band_eV": 0.5}, "structure": {"cell": {"a": 9.435, "b": 6.763, "c": 8.629, "beta": 114.83}, "sites": [["Ag", "4e", 0, 0.4801, 0.25], ["Te", "4a", 0, 0, 0], ["F", "4e", 0, 0.0446, 0.25], ["F", "8f", 0.0453, 0.2949, 0.9967], ["F", "8f", 0.2316, 0.0624, 0.6171]], "relaxed_in": "r²SCAN", "starting_structure": "a calculated one from the Alexandria database"}, "ground_state": {"method": "r²SCAN", "program": "dft", "energy_above_hull_meV_per_atom": 174, "magnetic_order": "none"}, "notes_on_the_results": {"notes": ["Electrons, whose edge lies at the zone-boundary point k = (0.5, 0.5, 0): 0.17 mₑ along c, 35.1 normal to the bc plane and 170 along b, with a harmonic mean of 0.51. Their density-of-states mass, with all bands and valleys, is 6.18 mₑ. At the edge's own wavevector, the next band lies 1.47 eV higher. Among the states within 0.1 eV of the edge, that vertical distance falls to about 1.39 eV.", "The remaining notes are on the crystal's structure and ground state.", "The crystal's relaxation moved far from the starting structure.", "The crystal lies 174 meV per atom above another structure of this formula, one built by analogy with a form of TlTeF₅, in space group Pnma."]}, "run_times": {"this_property": ["r²SCAN single point with band energies, 5 runs (14 atoms, 45 k-points): from 8 s (bands at 72 k-points) to 27 s (bands at 320 k-points) on 16 vCPUs, summing to 96 s.", "BoltzTraP2, band interpolation and Boltzmann transport (14 atoms, 3 bands, 591 irreducible k-points): 5 s on 4 vCPUs (Intel Xeon).", "Together these used 26 vCPU-minutes."]}}